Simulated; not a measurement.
{"formula": "Cs2RbGe2Br7", "space_group": "C2/m", "property": "effective masses", "method": {"name": "r²SCAN+rVV10 without spin–orbit coupling or phonons, as the bare bands' conductivity masses, averaged over each edge's carriers at 300 K", "program": "The DFT code and BoltzTraP2 26.3.1", "known_error": "In our tests against HSE06 with spin–orbit coupling, r²SCAN's mean masses were 8% off for the electrons of 12 semiconductors and 13% off for the holes of nine, which were mostly too light."}, "notes": ["A carrier's mass is the harmonic mean over directions.", "The distance to the next band is the least at one k-point, among the states within 0.1 eV of the edge.", "Values are capped at 50 mₑ. A heavier mass is only rough, and the interpolation's noise can make it far too light.", "Coordinates of k are in the reciprocal axes of the conventional cell.", "The remaining notes are on the crystal's structure and ground state.", "The gap of a halide in r²SCAN+rVV10 is typically 25 to 35% too narrow, by our tests."], "structure": {"cell": {"a": 7.816, "b": 7.761, "c": 14.751, "beta": 104.49}, "sites": [["Cs", "4i", 0.179, 0, 0.3608], ["Rb", "2a", 0, 0, 0], ["Ge", "4i", 0.388, 0, 0.8049], ["Br", "2b", 0, 0.5, 0], ["Br", "4i", 0.3012, 0, 0.611], ["Br", "8j", 0.1673, 0.2425, 0.8144]], "relaxed_in": "r²SCAN+rVV10", "starting_structure": "a calculated one from the Alexandria database"}, "values": {"electron_mass_mₑ": 0.29, "electron_masses_by_direction_mₑ": {"along a": 0.19, "along b": 0.2, "normal to the ab plane": 11}, "electron_density_of_states_mass_mₑ": 0.63, "effective_density_of_conduction_states_at_300_K_per_cm3": 1.3e+19, "conduction_bottom_at": "zone-boundary point k = (0, 1, 0)", "distance_to_the_next_conduction_band_eV": 0.0, "hole_mass_mₑ": 0.22, "hole_masses_by_direction_mₑ": {"along a": 0.14, "along b": 0.15, "normal to the ab plane": "over 50"}, "hole_density_of_states_mass_mₑ": 0.5, "effective_density_of_valence_states_at_300_K_per_cm3": 8.9e+18, "valence_top_at": "zone-boundary point k = (0, 1, 0)", "distance_to_the_next_valence_band_eV": 0.38}, "ground_state": {"method": "r²SCAN+rVV10", "program": "dft", "energy_above_hull_meV_per_atom": 22, "magnetic_order": "none"}, "notes_on_the_results": {"notes": ["Holes, whose edge lies at the zone-boundary point k = (0, 1, 0): 0.14 mₑ along a, 0.15 along b and 100 normal to the ab plane, with a harmonic mean of 0.22. Their density-of-states mass, with all bands and valleys, is 0.50 mₑ. At the edge's own wavevector, the next band lies 0.41 eV lower. Among the states within 0.1 eV of the edge, that vertical distance falls to about 0.38 eV."]}, "run_times": {"this_property": ["r²SCAN+rVV10 single point with band energies, 6 runs (12 atoms, 24 k-points): from 12 s (bands at 44 k-points) to 55 s (bands at 266 k-points) on 16 vCPUs (Intel Xeon), summing to 3.1 min.", "BoltzTraP2, band interpolation and Boltzmann transport (12 atoms, 6 bands, 721 irreducible k-points): 26 s on 4 vCPUs (Intel Xeon).", "Together these used 52 vCPU-minutes."]}}